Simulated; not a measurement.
{"formula": "TlSrF5", "space_group": "C2/c", "property": "refractive index and optical absorption", "method": {"name": "r²SCAN by independent particles, moved to HSE06's gap, without excitons, local fields, phonons or spin–orbit coupling", "program": "dft", "known_error": "In our tests on 54 crystals with direct gaps over 1.2 eV, it missed the refractive index measured below the gap by 3% on average, while Abbe numbers were about a quarter too high, and absorption near the edge was often only half the measured."}, "notes": ["If p, d or f levels of Tl form a band edge, spin–orbit coupling mixes them, which can brighten a weak or forbidden transition, though not one that parity forbids, and can shrink the spread between polarisations.", "The onsets rest on HSE06's gap, which is too narrow in such halides, and leave out excitons, which lower a real edge and so take back part of that error. In our tests on five, that gap lay from 1.5 eV under the measured edge of absorption to 0.3 above it.", "The remaining notes are on the crystal's structure and ground state.", "The gap of a halide in r²SCAN is typically 25 to 35% too narrow, by our tests."], "caution": "The crystal's structure or ground state is in some doubt; see the notes after the results.", "structure": {"cell": {"a": 9.857, "b": 7.09, "c": 8.39, "beta": 115.16}, "sites": [["Tl", "4a", 0, 0, 0], ["Sr", "4e", 0, 0.4597, 0.25], ["F", "4e", 0, 0.1041, 0.25], ["F", "8f", 0.0075, 0.3059, 0.9707], ["F", "8f", 0.2343, 0.0166, 0.6206]], "relaxed_in": "r²SCAN", "starting_structure": "a calculated one from the Alexandria database"}, "values": {"refractive_index_at_long_wavelengths": 1.47, "electronic_permittivity": 2.17, "refractive_index_at_589_nm": 1.49, "refractive_index_at_589_nm_by_polarisation": {"along c": 1.46, "along b": 1.49, "perpendicular to the bc plane": 1.51}, "birefringence_at_long_wavelengths": 0.039, "birefringence_at_589_nm": 0.042, "abbe_number": 49, "onset_of_direct_absorption_at_1_per_μm_eV": 5.71, "onset_above_band_gap_eV": 0.56, "onset_of_direct_absorption_at_10_per_μm_eV": 6.35, "direct_absorption_at_589_nm_per_μm": 0, "efficiency_of_an_ideal_solar_cell_0.5_μm_thick_by_direct_absorption_percent": 0.0}, "ground_state": {"method": "r²SCAN", "program": "dft", "energy_above_hull_meV_per_atom": 79, "magnetic_order": "none"}, "notes_on_the_results": {"notes": ["Every transition is moved up by 1.25 eV, which makes the least direct gap 5.29 eV, as in HSE06. The band gap in HSE06 is 5.15 eV, and without phonons nothing is absorbed between the two.", "The transition across r²SCAN's least direct gap, at Γ, is forbidden or nearly so: its Kane energy 2|p|²/m is under 0.01 eV. The first transition at that point whose mean Kane energy is 1 eV or more lies 1.38 eV higher.", "Direct absorption that is under 1 per μm, but can still matter in a thick piece, begins at the least direct gap of 5.29 eV.", "Some polarisation reaches 1 per μm at 5.69 eV, and at 5.94 eV all of them do, a spread of 0.25 eV. The first polarisation lies along b and the last along c, 90° apart.", "Up to 12 eV, the mean ε₂, smoothed by 0.1 eV, has peaks of 1.7 at 7.2 eV and 1.6 at 8.6 eV.", "The remaining notes are on the crystal's structure and ground state.", "The crystal lies 79 meV per atom above another structure of this formula, one built by analogy with a form of BaYF₅, in space group C2/c too but with its atoms arranged differently."]}, "run_times": {"this_property": ["HSE06 single point with band energies (14 atoms, 18 k-points, bands at 6 k-points): 14 s on 16 vCPUs (Intel Xeon).", "r²SCAN single point with independent-particle optics (14 atoms, 75 k-points, 121 bands, k·p interpolation between the k-points): 87 s on 4 vCPUs (Intel Xeon).", "r²SCAN single point with independent-particle optics (14 atoms, 75 k-points, 1 k-point for the optics, 39 empty bands): 15 s on 4 vCPUs (Intel Xeon).", "Together these used 11 vCPU-minutes."]}}